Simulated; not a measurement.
{"formula": "CsAuCl3", "space_group": "I4/mmm", "property": "an insulator's quasiparticle gap, as photoemission measures it", "method": {"name": "G₀W₀, starting from the crystal as relaxed in r²SCAN+rVV10", "program": "dft", "settings": {"start": "r²SCAN"}, "as_run": ["G₀W₀ from r²SCAN, by the DFT code, on the structure that r²SCAN+rVV10 relaxed in the DFT code, with the screening's full dependence on frequency and without spin–orbit coupling or phonons."], "by_quantity": ["band gap, least direct gap: G₀W₀ from r²SCAN"], "in_general": "One step of many-body perturbation theory corrects a starting functional's band edges for screened exchange and correlation. Excitons, phonons and spin–orbit coupling, which usually lower absorption edges, are left out. Started from r²SCAN it averaged 0.1 eV above 24 simple solids' measured gaps, and started from HSE06 0.3, scattering by 0.2. From r²SCAN, shallow filled d levels left gaps too narrow, by 1.4 eV in CuCl and 0.5 in ZnO, probably partly because our basis is incomplete. The DFT code calculates the quasiparticle levels. Our own scripts extrapolate them in plane waves and k-points, interpolate the corrections onto the crystal's denser bands, and for heavy atoms may estimate spin–orbit coupling from its effect in r²SCAN."}, "notes": ["G₀W₀ from r²SCAN, by the DFT code, on the structure that r²SCAN+rVV10 relaxed in the DFT code, with the screening's full dependence on frequency and without spin–orbit coupling or phonons."], "caution": "Some of these results are doubtful; see the notes after them.", "values": {"band_gap_by_G₀W₀_from_r²SCAN_in_eV": 1.14, "least_direct_gap_by_G₀W₀_from_r²SCAN_in_eV": 1.18, "excess_of_the_least_direct_gap_over_the_band_gap_by_G₀W₀_from_r²SCAN_in_eV": 0.04}, "structure": {"cell": {"a": 7.342, "c": 10.799}, "sites": [["Cs", "4d", 0, 0.5, 0.25], ["Au", "2a", 0, 0, 0], ["Au", "2b", 0, 0, 0.5], ["Cl", "4e", 0, 0, 0.2143], ["Cl", "8h", 0.2744, 0.2744, 0]], "relaxed_in": "r²SCAN+rVV10", "starting_structure": "a measured one from the Crystallography Open Database"}, "notes_on_the_results": {"notes": ["Band gap by G₀W₀: 1.14 eV, indirect, from a point near k = (0.4, 0, 0) to a point near k = (0.5, 0, 0.17). At their nearest, the two edges' k-points lie 0.13 Å⁻¹ apart. The least direct gap is 1.18 eV, at a point near k = (0.46, 0, 0). Here k is in the reciprocal axes of the conventional cell.", "In r²SCAN without rVV10, G₀W₀'s two edge states lie 0.56 eV apart. With bare exact exchange in place of r²SCAN's exchange and correlation they would lie 4.9 eV apart, so screening takes back 3.8 eV. The quasiparticles' weights Z are 0.69 at the top and 0.69 at the bottom.", "Convergence: 128 k-points, with the screening and the empty bands cut off at 100 eV, give an unconverged 1.15 eV. Extrapolating the mesh, from 64 and 128 points, changes that by +0.06 eV. Extrapolating the basis, by runs with harder PAW files and cutoffs of up to 260 eV on a coarser mesh, and by a remainder that is fitted to higher cutoffs in small cells, changes it by −0.07 eV. An edge lies between the mesh's points, where the correction is interpolated. The numerical error is about ±0.14 eV, mostly from carrying the basis's effect from the coarser mesh to the edge states."], "on_the_method": {"caveats": ["An edge lies between the mesh's points, where the correction is interpolated. The numerical error is about ±0.14 eV, mostly from carrying the basis's effect from the coarser mesh to the edge states."], "uncertainty_of_the_calculation": {"band gap": "0.14 eV"}}}, "run_times": {"this_calculation": ["G₀W₀@r²SCAN quasiparticle energies with their ground state, 4 runs (10 atoms): from 14 s (4 k-points, 710 bands, 100 eV screening cutoff) to 2.0 min (4 k-points, 1,450 bands, 165 eV screening cutoff) on 4 vCPUs (Intel Xeon), summing to 3.7 min.", "G₀W₀@r²SCAN quasiparticle energies with their ground state, 2 runs (10 atoms): 32 s (4×4×4 k-mesh, 710 bands, 100 eV screening cutoff) and 46 s (4 k-points, 2,820 bands, 260 eV screening cutoff) on 16 vCPUs.", "G₀W₀@r²SCAN quasiparticle energies with their ground state (10 atoms, 128 k-points, 710 bands, 100 eV screening cutoff): 31 s on 60 vCPUs (AMD EPYC).", "r²SCAN+rVV10 single point with band energies, 3 runs (10 atoms, 75 k-points): from 8 s (bands at 6 k-points) to 8 s (bands at 2 k-points) on 4 vCPUs (Intel Xeon), summing to 24 s.", "r²SCAN single point, 2 runs (10 atoms): 6 s (3×3×3 k-mesh) and 9 s (5×5×5 k-mesh) on 4 vCPUs.", "r²SCAN single point with band energies, 3 runs (10 atoms, 75 k-points): from 8 s (bands at 24 k-points) to 17 s (bands at 62 k-points) on 4 vCPUs, summing to 33 s.", "r²SCAN+SOC single point with band energies (10 atoms, 75 k-points, with a search for the band edges over many further k-points): 11 s on 16 vCPUs (AMD EPYC).", "Together these used 74 vCPU-minutes."]}}